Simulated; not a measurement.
{"formula": "TcSbO2F8", "space_group": "P2_1/c", "property": "surface energy and band edges", "of": {"face": "(1 0 -1)", "termination": "O (out of OF2), with O at 0.51 Å, F (out of OF2) at 0.79 Å, Tc (out of TcF) at 1.12 Å, 2 F at 2.40 Å, F at 2.51 Å, 2 F at 2.90 Å, F (out of TcF) at 3.22 Å, OF (out of OF2) at 3.59 Å, Sb at 3.75 Å, O at 4.05 Å, Sb at 4.18 Å, 2 F (out of OF2) at 4.31 Å and TcF at 4.69 Å beneath it as cut"}, "method": {"name": "r²SCAN+rVV10 on a slab, with HSE06 for the band edges that are marked so", "program": "dft", "known_error": "In our tests on ten faces, ionisation energies were on average 0.4 eV off in HSE06 and 0.8 in r²SCAN, and up to 1.1 and 1.7 too low (MgO), and seven faces' affinities 0.3 and 0.4 eV off on average, and up to 0.9 and 1.2; the surface energy is untested."}, "notes": ["The band edges are the crystal's own, and leave out the face's states in the gap.", "Layers, chains or molecules can stay where the learned potential left them, with forces under the limit, so the outer atoms' moves are unsure.", "The cut isn't flat, but goes round some atoms.", "The cut breaks no bond between nearest neighbours.", "The slab is bare and stoichiometric. A learned potential (PET-OMat) chose its cut and starting positions, from which r²SCAN+rVV10 relaxed it, with its middle held. A reconstruction may have been missed.", "The values leave out spin–orbit coupling.", "The remaining notes are on the crystal's structure and ground state.", "The gap of a halide in r²SCAN+rVV10 is typically 25 to 35% too narrow, by our tests."], "structure": {"cell": {"a": 7.082, "b": 10.261, "c": 11.381, "beta": 126.04}, "sites": [["Tc", "4e", 0.0022, 0.1725, 0.155], ["Sb", "4e", 0.402, 0.0177, 0.6824], ["O", "4e", 0.053, 0.5259, 0.3144], ["O", "4e", 0.2548, 0.7437, 0.4439], ["F", "4e", 0.0435, 0.1348, 0.0151], ["F", "4e", 0.1296, 0.2507, 0.3292], ["F", "4e", 0.1756, 0.1497, 0.6462], ["F", "4e", 0.1885, 0.6126, 0.1451], ["F", "4e", 0.2825, 0.0186, 0.4859], ["F", "4e", 0.3783, 0.1189, 0.2828], ["F", "4e", 0.3807, 0.6461, 0.7781], ["F", "4e", 0.4765, 0.5148, 0.6203]], "relaxed_in": "r²SCAN+rVV10", "starting_structure": "a measured one from the Crystallography Open Database", "slab": {"atoms": 144, "thickness_A": 21.2, "surface_cell": {"a": 9.21, "b": 10.26, "gamma": 90.0}}}, "values": {"surface_energy_J_per_m2": 0.22, "ionisation_energy_eV": 9.37, "electron_affinity_eV": 5.65, "ionisation_energy_hse06_eV": 10.31, "electron_affinity_hse06_eV": 5.29, "gap_at_face_eV": 3.05, "empty_surface_states_below_conduction_bottom_eV": 0.67, "tensile_surface_stress_averaged_over_directions_N_per_m": 0.0, "outer_atoms_move_out_from_slab_middle_A": {"O": -0.1}}, "ground_state": {"method": "r²SCAN+rVV10", "program": "dft", "energy_above_hull_meV_per_atom": 0, "magnetic_order": "none"}, "notes_on_the_results": {"notes": ["Another cut of this face gives 0.22 J/m².", "The remaining notes are on the crystal's structure and ground state.", "Its volume ends 7% smaller than in the measured structure from which it began. The calculation leaves out thermal and zero-point expansion."]}, "run_times": {"this_property": ["The learned potential PET-OMat, first guess at the structure, which DFT may not use (48 atoms): 15 s on 4 vCPUs (AMD EPYC).", "The learned potential PET-OMat, screening and relaxations of candidate slabs, 4 runs: from 3.7 min (at most 128 atoms, 1 face) to 24 min (at most 200 atoms, 8 faces) on 16 vCPUs, summing to 41 min.", "r²SCAN+rVV10 relaxation in a fixed cell, 10 runs (cell with vacuum): from 81 s (96 atoms, 6 k-points, 7 steps) to 3.6 min (144 atoms, 6 k-points, 8 steps) on 16 vCPUs (Intel Xeon), summing to 24 min.", "r²SCAN+rVV10 single point, 18 runs: from 11 s (48 atoms, 18 k-points) to 2.5 min (144 atoms, 9 k-points, cell with vacuum) on 16 vCPUs, summing to 16 min.", "r²SCAN+rVV10 single point with band energies, 7 runs: from 14 s (48 atoms, 12 k-points, bands at 1 k-point) to 5.5 min (144 atoms, 9 k-points, bands at 17 k-points, cell with vacuum) on 16 vCPUs (Intel Xeon), summing to 21 min.", "HSE06 single point with band energies (48 atoms, 12 k-points, bands at 1 k-point): 42 s on 32 vCPUs (Intel Xeon).", "HSE06 single point, 5 runs (96 atoms, 4 k-points, cell with vacuum): 1.8 to 3.7 min each on 16 vCPUs, summing to 12 min.", "Together these used 31 vCPU-hours.", "These runs were for 5 cuts of its faces together."]}}